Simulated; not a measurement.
{"material": "A monolayer of GaInSSe₂ (Se–Ga–S–In–Se from the bottom), of α-In₂Se₃'s type", "series": ["Monolayers of α-In₂Se₃'s type, with Se–X–S–In–Se from the bottom: the element X changes", "Monolayers of α-In₂Se₃'s type, with Se–Ga–X–In–Se from the bottom: the element X changes", "Monolayers of α-In₂Se₃'s type, with Se–Ga–S–X–Se from the bottom: the element X changes"], "method": "Plane-wave PAW DFT in VASP, with static nuclei and a dipole correction, for a free-standing layer. It's relaxed in r²SCAN+rVV10 at 600 eV and 9×9 k-points, and everything is relaxed again in each of r²SCAN, PBEsol and LDA. In PBEsol and LDA, in which some of its forms have small gaps, the energies of its path and forms are instead from single points on those structures, with 18×18 k-points. The polar form's lattice is relaxed. HSE06 gives single points on the r²SCAN+rVV10 structures, at 350 eV and 6×6 k-points. Levels are generalised Kohn–Sham ones, on the mesh and the lines of symmetry, or for HSE06 on its mesh and at the main method's edges and valleys. Spin–orbit coupling is left out unless it's named, and starts with spin were tried in r²SCAN+rVV10. The layer's type of structure is assumed, and it may never have been made in that form. The polar form is tested by shaking it and relaxing it again without symmetry, in one cell. A reversal is the same in every cell, on the polar form's lattice. Its path is a climbing-image elastic band without symmetry, by way of the lowest of several forms that lie midway between the polarities. Any other of those that lies under that band's top gets a band too, and the lowest top, to within 1%, is the barrier. It's tested for a lower way beside it, by its curvatures or, if it's a midway form, by a shake. HSE06's barrier is only the highest of its energies at the summits and wells of r²SCAN+rVV10's path, and not its own saddle's. Real layers switch by nuclei and moving walls, so the barrier gives no coercive field or Curie temperature. The FFT grids are set by hand, so that compared runs share them, and VASP warns wherever one is under its accurate size.", "definitions": "The cell is hexagonal, with 5 atoms. In the polar form the planes are stacked as AbBcA from the bottom, so that the lower metal is fourfold and the upper one sixfold, and reversal swaps those. The polar shift is the middle anion's height over the metals' mean. A metal counts as sixfold if its second distance to that anion is under 1.38 times its first, unless both metals' are over 1.3 times and they have slid over 0.3 of the lattice constant from the stacking AbCaB. The potential's step is the electrostatic potential in the vacuum above less that below, and so is positive where the dipole points up. An electron's vacuum level is that much higher below than above. The polarisation is the dipole per area, which is ε₀ times the step. The barrier is the top of the path over the polar form, with that form's lattice held.", "known_errors": ["Against measurements, r²SCAN+rVV10's mean absolute error, as a share of their mean, is 0.4% for lattice constants (16 values; 8% in changes between like cases, with 15 of 16 the right way; mark met); 21% for polar displacements in the types of NbOI₂ and CuInP₂S₆ (8 values, mostly too low; 33% in changes between like cases, with 5 of 5 the right way; mark missed); 5% for the metals' pairing in NbOI₂'s type (3 values, mostly too high; 16% in changes between like cases, with 3 of 3 the right way; mark met); and it's right on whether one cell is polar, antipolar or centred for 17 of 17 compounds (mark met). The marks are our own, and were set beforehand. Nearly all those measurements are of bulk crystals, and some at room temperature. They don't include the lattices of SnS, SnSe, GeS or GeSe, on which the methods differ far more.", "Polarisations and barriers weren't checked against measurements. In an early sample of these monolayers, r²SCAN+rVV10's barriers differ from the RPA's by 4.6% (4 cases, mostly above, and 8% at worst). A barrier depends steeply on the lattice. Repeats with other shakes and four times the search found no lower form, and moved the relaxed barriers by up to 0.2 meV a cell in SnS, GeSe and In₂Se₃, and 2.5 meV (0.9%) in CuInP₂S₆.", "In an early sample, Quantum ESPRESSO differs from VASP by 0.1% (2 cases, mostly below, and 0.8% at worst) in the polarisation, and 3.0% (2 cases, and 47% at worst) in the barrier. Each such percentage is the sum of the differences' sizes over the sum of the values'. A later case can differ by more than the sample's worst.", "Band edges and gaps weren't checked against measurements. These methods' gaps, HSE06's included, are usually under a free layer's quasiparticle gap."], "doubts": ["Some of these results are doubtful; see the notes after them."], "verdict": {"r²SCAN+rVV10": "The polar form is a local minimum.", "r²SCAN": "The polar form is a local minimum.", "PBEsol": "The polar form is a local minimum.", "LDA": "The polar form is a local minimum.", "methods_agree_on_whether_it_has_a_stable_polar_form": "yes"}, "form_relaxed_from_a_polar_start": {"r²SCAN+rVV10": {"lattice_A": [3.876], "thickness_A": 6.28, "polar_shift_A": 0.286}, "r²SCAN": {"lattice_A": [3.895], "thickness_A": 6.27, "polar_shift_A": 0.286}, "PBEsol": {"lattice_A": [3.871], "thickness_A": 6.28, "polar_shift_A": 0.301}, "LDA": {"lattice_A": [3.834], "thickness_A": 6.24, "polar_shift_A": 0.3}, "r²SCAN+rVV10_bonds_A": ["Ga: 1 S at 2.20, 3 Se at 2.49", "In: 3 Se at 2.63, 3 S at 2.77"], "polarisation_pC_per_m": {"r²SCAN+rVV10": -13.71, "r²SCAN": -13.38, "PBEsol": -12.45, "LDA": -12.84, "HSE06": -14.01}, "potential's_step_V": {"r²SCAN+rVV10": -1.548, "r²SCAN": -1.511, "PBEsol": -1.406, "LDA": -1.45, "HSE06": -1.582}, "gap_eV": {"r²SCAN+rVV10": 0.874, "r²SCAN": 0.883, "PBEsol": 0.483, "PBEsol with spin–orbit coupling": 0.353, "LDA": 0.428, "HSE06": 1.28}, "valence_and_conduction_edges_against_the_vacuum_above_eV": {"r²SCAN+rVV10": [-6.471, -5.596], "r²SCAN": [-6.503, -5.62], "PBEsol": [-6.124, -5.641], "PBEsol with spin–orbit coupling": [-5.98, -5.626], "LDA": [-6.255, -5.827], "HSE06": [-6.723, -5.444]}, "their_places": {"r²SCAN+rVV10": ["Γ", "Γ"], "PBEsol with spin–orbit coupling": ["Γ", "Γ"], "HSE06": ["Γ", "Γ"]}}, "reversed_form_on_the_same_lattice": {"energy_meV_per_cell": {"r²SCAN+rVV10": 598.9, "r²SCAN": 606.3, "PBEsol": 482.0, "LDA": 486.7, "HSE06": 552.2}, "potential's_step_V": {"r²SCAN+rVV10": 1.229, "r²SCAN": 1.209, "PBEsol": 1.164, "LDA": 1.198, "HSE06": 1.28}, "r²SCAN+rVV10_bonds_A": ["Ga: 3 Se at 2.53, 3 S at 2.69", "In: 1 S at 2.39, 3 Se at 2.60"], "gap_eV": {"r²SCAN+rVV10": 1.867, "r²SCAN": 1.862, "PBEsol": 1.42, "PBEsol with spin–orbit coupling": 1.389, "LDA": 1.393, "HSE06": 2.262}, "valence_and_conduction_edges_against_the_vacuum_above_eV": {"r²SCAN+rVV10": [-5.636, -3.769], "r²SCAN": [-5.656, -3.794], "PBEsol": [-5.348, -3.927], "PBEsol with spin–orbit coupling": [-5.307, -3.918], "LDA": [-5.477, -4.084], "HSE06": [-5.857, -3.595]}, "their_places": {"r²SCAN+rVV10": ["0.33 of the way from Γ to M", "Γ"], "PBEsol with spin–orbit coupling": ["Γ", "Γ"], "HSE06": ["0.33 of the way from Γ to M", "Γ"]}}, "other_forms'_energies_on_that_lattice_meV_per_cell": {"with sixfold metals and the middle anion centred (AbCaB)": {"r²SCAN+rVV10": 712.54, "r²SCAN": 777.64, "PBEsol": 598.83, "LDA": 576.24, "HSE06": 783.17}, "polar, but stacked as AbBaC": {"r²SCAN+rVV10": 9.56, "r²SCAN": 9.06, "PBEsol": 11.54, "LDA": 12.99}}, "other_forms'_energies_on_their_own_lattices_meV_per_cell": {"with sixfold metals and the middle anion centred (AbCaB)": {"r²SCAN+rVV10": 637.13, "r²SCAN": 700.34, "PBEsol": 518.58, "LDA": 490.38}, "polar, but stacked as AbBaC": {"r²SCAN+rVV10": 9.52, "r²SCAN": 9.02, "PBEsol": 11.49, "LDA": 12.93}, "with the polarity reversed": {"r²SCAN+rVV10": 589.06, "r²SCAN": 597.39, "PBEsol": 472.02, "LDA": 475.64}}, "reversal_with_the_lattice_held": {"barrier_meV_per_cell": {"r²SCAN+rVV10": 599.46, "r²SCAN": 606.25, "PBEsol": 491.44, "LDA": 499.85, "HSE06": 552.59}, "barrier_back_from_the_reversed_form_meV_per_cell": {"r²SCAN+rVV10": 0.53, "r²SCAN": 0.0, "PBEsol": 9.42, "LDA": 13.17}, "methods_agree_that_the_top_is_above_the_polar_form": "yes", "route": {"r²SCAN+rVV10": "Relaxed along its whole length. On part of it both metals are fourfold.", "r²SCAN": "Relaxed along its whole length. On part of it both metals are fourfold.", "PBEsol": "Relaxed along its whole length. On part of it both metals are fourfold.", "LDA": "Relaxed along its whole length."}, "r²SCAN+rVV10_path": {"distance_over_all_atoms_A": [0.0, 0.32, 0.64, 0.97, 1.29, 1.62, 1.95, 2.22, 2.56, 2.89, 3.23, 3.56, 3.89, 4.24], "energy_meV_per_cell": [0.0, 12.4, 45.5, 95.0, 158.5, 234.4, 317.7, 387.7, 466.8, 534.0, 578.2, 595.4, 599.5, 598.9], "polar_shift_A": [0.29, 0.28, 0.25, 0.21, 0.16, 0.09, 0.0, -0.07, -0.17, -0.27, -0.35, -0.41, -0.44, -0.45], "potential's_step_V": [-1.55, -1.54, -1.46, -1.34, -1.17, -0.93, -0.62, -0.31, 0.08, 0.46, 0.82, 1.07, 1.2, 1.23], "bonds_at_the_top_A": ["Ga: 1 Se at 2.52, 1 Se at 2.54, 1 Se at 2.55, 1 S at 2.58, 1 S at 2.71, 1 S at 2.79", "In: 1 S at 2.39, 1 Se at 2.59, 1 Se at 2.60, 1 Se at 2.61"], "largest_force_left_at_the_top_eV_per_A": 0.029}}, "other_forms_in_larger_cells": {"search": "The learned potential PET-MAD relaxed 96 shaken starts in cells of 1×1, 2×1, 1×2, 3×1 and 2×2, on the polar form's lattice. r²SCAN+rVV10 then roughly relaxed its lowest other forms, which can lead back to one that is listed above.", "r²SCAN+rVV10": [{"cell": "1×1", "energy_over_the_polar_form_meV_per_cell": 9.0, "space_group_within_0.1_A": "P3m1", "size_of_its_step_V": 1.52, "thickness_A": 6.28}]}, "r²SCAN+rVV10_structure_relaxed_from_a_polar_start": {"cell_A": [[3.3567, -1.938, 0.0], [3.3567, 1.938, 0.0], [0.0, 0.0, 21.0]], "fractional_positions": {"Se": "0.0000 0.0000 0.3505; 0.0000 0.0000 0.6494", "Ga": "0.3333 0.3333 0.4020", "S": "0.3333 0.3333 0.5066", "In": "0.6667 0.6667 0.5839"}}, "notes_on_the_results": {"doubts": ["In r²SCAN the reversed form has little or no well of its own, so the barrier is just its energy."]}, "run_times": ["r²SCAN+rVV10 relaxation in VASP, 9 runs (5 atoms): 260 to 1,320 s each on 8 vCPUs (AMD EPYC, Intel Xeon).", "r²SCAN+rVV10 single point and bands in VASP, 2 runs (5 atoms): 155 to 223 s each on 16 vCPUs (AMD EPYC).", "r²SCAN+rVV10 relaxation in VASP, 14 runs (5 atoms): 207 to 1,986 s each on 16 vCPUs (AMD EPYC, Intel Xeon).", "r²SCAN+rVV10 elastic band in VASP, 2 runs (5 atoms): 1,479 to 1,832 s each on 32 vCPUs (AMD EPYC).", "r²SCAN relaxation in VASP, 8 runs (5 atoms): 177 to 437 s each on 8 vCPUs (AMD EPYC, Intel Xeon).", "r²SCAN single point and bands in VASP, 2 runs (5 atoms): 102 to 176 s each on 16 vCPUs (AMD EPYC).", "r²SCAN relaxation in VASP, 12 runs (5 atoms): 421 to 2,179 s each on 16 vCPUs (AMD EPYC, Intel Xeon).", "r²SCAN elastic band in VASP (5 atoms): 1,597 s on 32 vCPUs (Intel Xeon).", "PBEsol relaxation in VASP, 18 runs (5 atoms): 93 to 940 s each on 8 vCPUs (AMD EPYC, Intel Xeon).", "PBEsol single point and bands in VASP, 2 runs (5 atoms): 92 to 115 s each on 8 vCPUs (AMD EPYC).", "PBEsol single point and bands with spin–orbit coupling in VASP, 2 runs (5 atoms): 251 to 321 s each on 16 vCPUs (AMD EPYC).", "PBEsol elastic band in VASP (5 atoms): 2,001 s on 32 vCPUs (AMD EPYC).", "PBEsol single points in VASP, 8 runs (5 atoms): 43 to 83 s each on 8 vCPUs (AMD EPYC, Intel Xeon).", "PBEsol single points in VASP, 18 runs (5 atoms): 63 to 165 s each on 32 vCPUs (AMD EPYC, Intel Xeon).", "PBEsol single points in VASP, 2 runs (5 atoms): 71 to 84 s each on 16 vCPUs (Intel Xeon).", "LDA relaxation in VASP, 18 runs (5 atoms): 48 to 1,403 s each on 8 vCPUs (AMD EPYC, Intel Xeon).", "LDA single point and bands in VASP, 2 runs (5 atoms): 77 to 97 s each on 8 vCPUs (Intel Xeon).", "LDA elastic band in VASP (5 atoms): 1,060 s on 32 vCPUs (Intel Xeon).", "LDA single points in VASP, 8 runs (5 atoms): 39 to 77 s each on 8 vCPUs (AMD EPYC, Intel Xeon).", "LDA single points in VASP, 18 runs (5 atoms): 60 to 118 s each on 32 vCPUs (AMD EPYC, Intel Xeon).", "LDA single points in VASP, 2 runs (5 atoms): 79 to 130 s each on 16 vCPUs (AMD EPYC, Intel Xeon).", "HSE06 single point in VASP, 4 runs (5 atoms): 148 to 414 s each on 32 vCPUs (AMD EPYC, Intel Xeon).", "r²SCAN+rVV10 single points with spin in VASP (5 atoms): 671 s on 16 vCPUs (Intel Xeon).", "r²SCAN+rVV10 single points with spin in VASP (5 atoms): 629 s on 8 vCPUs (Intel Xeon).", "a search for other forms with the learned potential PET-MAD (20 atoms): 126 s on 16 vCPUs (AMD EPYC).", "r²SCAN+rVV10 single points in VASP (5 atoms): 90 s on 8 vCPUs (AMD EPYC)."]}